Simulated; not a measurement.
{"formula": "CuNi2Te4", "space_group": "Fd-3m", "property": "optical response and colour of a metal", "method": {"name": "r²SCAN", "program": "dft", "known_error": "In our tests on 21 metals, its reflectance near 633 nm missed the measured one by 4 percentage points in the median, but by 19 to 28 in copper, TiN and AuAl₂, and in an earlier test by 38 in VN."}, "notes": ["The spectrum is that of independent particles, without local fields or spin–orbit coupling. The free electrons' damping isn't calculated, but taken as 0.1 eV. The transitions between bands are smeared by 0.1 eV, and their lifetimes, which would smooth peaks and dips, are left out.", "A reflectance is a flat surface's at normal incidence, and the colour is that of its mirror reflection in daylight. They and ε are means over polarisations. The film is free-standing and has that mean ε, and the sunlight is AM1.5G. The sphere is far smaller than the wavelength, and a value for a range is a mean over photon energy. The dip is the lowest clear local minimum from 390 to 750 nm, and its place is only rough.", "The lowest plasmon is taken as the first energy at which ε₁ rises through zero with an ε₂ under 2, or under 5 if that zero is sharp. The strongest peak of energy loss can lie far higher. Over 8 eV ε₁ often grazes zero, so the plasmon can be many eV wide, and another zero could have counted. Its energy hasn't been tested against measurement."], "values": {"unscreened_plasma_energy_of_free_electrons_eV": 3.52, "lowest_plasmon_eV": 17.46, "interband_onset_eV": null, "reflectance_percent": {"450 nm": 50, "550 nm": 53, "633 nm": 50, "650 nm": 50}, "permittivity_at_633_nm": {"ε1": -1.5, "ε2": 14}, "dip_in_reflectance": {"wavelength_nm": 650, "reflectance_percent": 50}, "interband_ε2": {"0.5 eV": 105, "0.75 eV": 42, "1 eV": 24, "1.25 eV": 23, "1.5 eV": 21, "2 eV": 15, "3 eV": 7.2, "5 eV": 7.8}, "plasmonic_quality_−ε1/ε2_at_633_nm": 0.11, "colour_CIELAB": {"L*": 78, "a*": -1, "b*": 3, "C*": 3}, "sunlight_absorbed_by_an_opaque_piece_percent": 40, "daylight_through_a_10_nm_film_percent": 33, "absorption_of_a_small_sphere_in_water_um2_per_um3": {"400 to 700 nm": 26, "700 to 1350 nm": 6.7}, "mean_interband_ε2_from_800_to_2500_nm": 36}, "structure": {"origin_choice": 2, "cell": {"a": 10.805}, "sites": [["Cu", "8a", 0.125, 0.125, 0.125], ["Ni", "16d", 0.5, 0.5, 0.5], ["Te", "32e", 0.2609, 0.2609, 0.2609]], "relaxed_in": "r²SCAN", "starting_structure": "a calculated one from the Alexandria database"}, "ground_state": {"method": "r²SCAN", "program": "dft", "energy_above_hull_meV_per_atom": 7, "magnetic_order": "none"}, "notes_on_the_results": {"notes": ["The mean ε₁ first rises through zero at 3.69 eV, but with an ε₂ of 5.0 that is too damped to count as a plasmon. The lowest zero that is sharp, or has little loss, is the plasmon at 17.46 eV.", "Up to 8 eV, the mean ε₂ of the transitions between bands has a local peak of 8.1 at 4.9 eV. It is already over 1 at 0.3 eV, the lowest energy that is looked at, so no onset is given. A clear window, in which it stays under 1 just above the plasmon, is looked for only where the plasmon lies under 5 eV.", "Between 0.5 and 5 eV, a small sphere of it in water absorbs with its most prominent peak at 3.56 eV, where its cross-section for each volume is 55 μm² per μm³ and ε is −0.59 + 5.3i. The sphere's plasmon needs ε₁ near −3.5 and a small ε₂."]}, "run_times": {"this_property": ["r²SCAN single point with independent-particle optics (14 atoms, 6×6×6 k-mesh, 231 bands, k·p interpolation between the k-points): 2.8 min on 4 vCPUs (Intel Xeon)."]}}